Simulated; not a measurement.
{"formula": "TiN", "space_group": "Fm-3m", "property": "sound speeds, the Debye temperature, and rough estimates of the thermal conductivity", "method": {"name": "Christoffel's equation for sound, starting from the crystal as relaxed in LAK", "program": "VASP 6.6.1", "run_in": "LAK", "by_quantity": ["Debye temperature, longitudinal speed of sound, transverse speed of sound: LAK, from the elastic constants"], "in_general": "The elastic constants, from strained cells in the ground state's own method, give the speeds and the Debye temperature. Cahill's model gives the conductivity of a glass, and Slack's formula a rough one for the crystal, with no scattering calculated and the anharmonicity guessed from Poisson's ratio. In our test on 51 measured crystals, with r²SCAN's elastic constants, Slack's was typically off by a factor of 2.6, either way. The ground state's own program gives the stresses. Our own scripts fit the elastic constants to them, and apply the published formulas."}, "values": {"longitudinal_sound_speed_of_a_polycrystal_in_km/s": 10.18, "shear_sound_speed_of_a_polycrystal_in_km/s": 6.08, "Debye_mean_of_the_sound_speeds_in_km/s": 6.71, "highest_sound_speed_in_any_direction_in_km/s": 10.65, "lowest_sound_speed_in_any_direction_in_km/s": 5.72, "acoustic_impedance_of_a_polycrystal_in_MRayl": 54.0, "Debye_temperature_from_the_elastic_constants_in_K": 938, "least_lattice_thermal_conductivity_at_300_K_by_Cahill's_model_in_W/(m_K)": 1.7, "lattice_thermal_conductivity_at_300_K_by_Slack's_formula_in_W/(m_K)": null}, "structure": {"cell": {"a": 4.263}, "sites": [["Ti", "4a", 0, 0, 0], ["N", "4b", 0.5, 0.5, 0.5]], "relaxed_in": "LAK", "starting_structure": "a measured one from the Crystallography Open Database"}, "notes_on_the_results": {"notes": ["Sound, from the elastic constants by VASP's LAK: in a polycrystal 10.18 km/s lengthwise and 6.08 in shear, from a bulk modulus of 288 GPa, a shear modulus of 196 GPa and a density of 5.30 g/cm³. Its acoustic impedance is 54.0 MRayl.", "The three waves' speeds in km/s are 10.65, 5.72 and 5.72 along a. Over all directions they range from 5.72 to 10.65.", "Debye temperature: 938 K, from a mean speed of 6.71 km/s, which is over the single crystal's directions and weights the slowest waves most.", "Cahill's model gives 1.70 W/(m K) at 300 K for the conductivity that its lattice would have as a glass, which is roughly the least that it could have.", "In LAK it is a metal, whose electrons carry and scatter heat, so Slack's estimate is left out."]}, "run_times": {"this_calculation": ["The learned potential PET-OMat, finite-difference Hessian to precondition DFT's relaxation, 2 runs (2 atoms): 1 s each on 4 vCPUs (AMD EPYC).", "VASP, LAK relaxation in a fixed cell for the elastic constants, 2 runs (2 atoms, 27×27×27 k-mesh, 1 step): 2.4 to 2.5 min each on 16 vCPUs (AMD EPYC).", "Together these used 78 vCPU-minutes."]}}